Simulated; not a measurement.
{"formula": "Nb2V4Ge3C3", "space_group": "C2/c", "property": "orbital make-up of the electronic states", "method": {"name": "r²SCAN, with Löwdin's projections of the states", "program": "our DFT code", "known_error": "In our tests on 61 crystals, our DFT code and VASP agreed within 0.05 eV on a centre and 1 point on a share nine times in ten, but another choice of orbitals often changes a share by 10 to 60% of itself, and typically moves a centre by 0.1 eV, or by 0.3 for an early metal's d and 0.7 for a metal's p."}, "notes": ["Our DFT code projects the states on free atoms' orbitals, made orthogonal by Löwdin's method, and our own script averages over energy, so counts and shares are approximate.", "A shell's centre is the mean energy of the middle 80% of its filled states, over all its element's atoms, and its marks are the means around their 10% and 90% points. Its count includes its share of the bonds, so a formally empty shell has one too.", "Energies are from the Fermi level, and states are counted down to −17 eV. A shell may have gaps between its marks, so its centre is a mean and needn't be a level. Weight in a distant band can pull a mark far out, and the centre too.", "Densities of states are of both spins, and are converged to about 5%, except beside narrow peaks and in dips. Those at the Fermi level are averaged over about 0.1 eV, so beside a steep edge they take in its tail.", "The rest of the states lies in shells that aren't named, such as most elements' outer s, or in no orbital, as between the atoms. Most metals' empty p shells aren't projected on, so their neighbours' counts and shares take in part of that weight."], "structure": {"cell": {"a": 9.237, "b": 5.329, "c": 12.656, "beta": 104.07}, "sites": [["Nb", "8f", 0.0494, 0.0824, 0.9007], ["V", "8f", 0.1116, 0.4148, 0.0847], ["V", "8f", 0.2227, 0.4179, 0.4153], ["Ge", "4e", 0, 0.546, 0.25], ["Ge", "8f", 0.1853, 0.1014, 0.25], ["C", "4c", 0.25, 0.25, 0], ["C", "8f", 0.0857, 0.2563, 0.5]], "relaxed_in": "r²SCAN", "starting_structure": "a calculated one from the Open Quantum Materials Database"}, "values": {"filled_shells": {"Nb 4d": {"electrons_per_atom": 4.2, "centre_eV": -3.6, "lower_mark_eV": null, "upper_mark_eV": -0.7}, "V 3d": {"electrons_per_atom": 3.9, "centre_eV": -2.71, "lower_mark_eV": -6.6, "upper_mark_eV": -0.4}, "Ge 4s": {"electrons_per_atom": 1.4, "centre_eV": -9.14, "lower_mark_eV": -11.5, "upper_mark_eV": -4.8}, "Ge 4p": {"electrons_per_atom": 2.8, "centre_eV": -3.75, "lower_mark_eV": null, "upper_mark_eV": -1.4}, "C 2p": {"electrons_per_atom": 3.3, "centre_eV": -4.69, "lower_mark_eV": -6.1, "upper_mark_eV": -3.3}}, "states_at_the_fermi_level_per_eV_per_atom": 0.51, "mean_states_per_eV_per_atom_in_ranges_from_the_fermi_level": {"−1.5 to 0 eV": 0.44, "−0.3 to 0 eV": 0.46, "0 to 0.3 eV": 0.61, "0 to 1.5 eV": 0.72}, "shares_at_the_fermi_level_percent": {"V 3d": 66, "Nb 4d": 17, "Ge 4p": 10, "C 2p": 4, "Ge 4s": 2, "the rest": 2}, "states_at_the_fermi_level_per_eV_per_atom_of_its_element": {"Nb 4d": 0.52, "V 3d": 1.01, "Ge 4s": 0.036, "Ge 4p": 0.21, "C 2p": 0.073}}, "ground_state": {"method": "r²SCAN", "program": "our DFT code", "energy_above_hull_meV_per_atom": 17, "magnetic_order": "none"}, "notes_on_the_results": {"notes": ["Part of Nb 4d lies far down, among the s bands, which pull its lower mark down to −8.8 eV, so that isn't given as a value.", "Part of Ge 4p lies far down, among the s bands, which pull its lower mark down to −8.1 eV, so that isn't given as a value.", "Within 1.5 eV of the Fermi level the density of states, per eV and atom and averaged over about 0.1 eV, is highest (0.95) at +1.45 eV. Within 1.5 eV of the Fermi level it is lowest (0.29) at −1.20 eV."]}, "run_times": {"this_property": ["Our DFT code, r²SCAN single point with density of states (24 atoms, 192 k-points, 1,350-point k-mesh for the density of states): 1.8 min on 16 vCPUs (AMD EPYC)."]}}